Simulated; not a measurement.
{"formula": "Ca2AgAu3Sn4", "space_group": "P-4m2", "property": "Mössbauer parameters", "of": {"nucleus": "197Au"}, "method": {"name": "r²SCAN", "program": "dft", "known_error": "Those of linear gold(I) were 11 to 38% too small, and those of square-planar gold(III) up to 1.9 mm/s off, most of all where the measured one is near zero."}, "notes": ["Spin–orbit coupling is left out, which can move the gradients at and beside Au and Sn. In our tests it moved some heavy elements' by next to nothing, and Bi's in Bi₂Se₃ by over half.", "The line was fitted to shifts from −1.47 to +2.45 mm/s, so one outside that range may be further off.", "The remaining notes are on the crystal's structure and ground state.", "r²SCAN puts grey tin, the reference for Sn, about 0.1 eV per atom too far below white tin, the metal (against the real difference in Mehl et al., arXiv:2010.07168). So a metal's formation energy can be about 0.1 eV too high for each Sn atom, as our fit to measured intermetallics also finds, with a wide scatter. That changes its energy above the hull only where elemental Sn is a competing phase."], "caution": "Some of these results are doubtful; see the notes after them.", "structure": {"cell": {"a": 4.553, "c": 11.668}, "sites": [["Ca", "2g", 0, 0.5, 0.236], ["Ag", "1a", 0, 0, 0], ["Au", "1b", 0.5, 0.5, 0], ["Au", "2g", 0, 0.5, 0.641], ["Sn", "1c", 0.5, 0.5, 0.5], ["Sn", "1d", 0, 0, 0.5], ["Sn", "2g", 0, 0.5, 0.8665]], "relaxed_in": "r²SCAN", "starting_structure": "a calculated one from the Alexandria database"}, "values": {"sites": {"Au1": {"isomer_shift_mm_per_s": null, "quadrupole_splitting_mm_per_s": -0.56, "Vzz_1e21_V_per_m2": -5.32, "asymmetry": 0, "Vzz_axis": "along c"}, "Au2": {"isomer_shift_mm_per_s": null, "quadrupole_splitting_mm_per_s": -1.01, "Vzz_1e21_V_per_m2": -9.54, "asymmetry": 0.07, "Vzz_axis": "along c (towards a neighbouring Sn)"}}}, "ground_state": {"method": "r²SCAN", "program": "dft", "energy_above_hull_meV_per_atom": 53, "magnetic_order": "none"}, "notes_on_the_results": {"notes": ["The parameters are for atoms at rest. Velocities are for the γ ray of 77.3 keV. The splitting has the sign of eQVzz, for the ground level's tabulated quadrupole moment Q of +547 mb (Stone, IAEA, INDC(NDS)-0833, 2021). A site's number counts its element's sites in the structure's order.", "At Au1 the isomer shift comes out as +2.34 mm/s.", "At Au1, a coarser mesh of k-points changes the quadrupole splitting by 0.06 mm/s.", "At Au2 the isomer shift comes out as +3.42 mm/s.", "At Au2, a coarser mesh of k-points changes the quadrupole splitting by 0.07 mm/s.", "By Löwdin's projections in the DFT code, Au1's d orbitals hold 9.66 electrons, and dxy + dx²−y² − (dxz + dyz)/2 − dz² is +0.02, with z along the axis of Vzz; Au2's d orbitals hold 9.63 electrons, and dxy + dx²−y² − (dxz + dyz)/2 − dz² is +0.02, with z along the axis of Vzz. These counts move charge from anions to cations, so they compare only between sites with like neighbours, and to about 0.03 electron. A positive imbalance makes Vzz more positive, but uneven p orbitals, which aren't counted, often outweigh it.", "The isomer shift is against a source in Pt, from the density at the nucleus by a straight line that is fitted to the measured shifts of 12 sites. It misses those by nearly a fifth of their range, so the shift isn't given as a value."]}, "run_times": {"this_property": ["r²SCAN single point with electric field gradients (10 atoms, 1,620 k-points): 6.0 min on 4 vCPUs (Intel Xeon).", "r²SCAN single point with electric field gradients on a coarser k-mesh as a check (10 atoms, 768 k-points): 1.7 min on 4 vCPUs (Intel Xeon).", "r²SCAN single point (10 atoms, 384 k-points): 35 s on 4 vCPUs (AMD EPYC).", "Together these used 33 vCPU-minutes."]}}